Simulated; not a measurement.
{"formula": "TiSe2I2", "space_group": "P-1", "property": "electric field gradients and quadrupole couplings", "method": {"name": "r²SCAN+rVV10", "program": "dft", "known_error": "In our tests on 74 crystals, 83 quadrupole couplings of various elements lay typically 10% from the measured ones, and within 25% four times in five, though small ones can be far off."}, "notes": ["The gradients are for atoms at rest. Vzz is the tensor's principal value of largest size. A coupling is the size of eQVzz/h, for the isotope's tabulated quadrupole moment Q (Stone, IAEA, INDC(NDS)-0833, 2021). A site's number counts its element's sites in the structure's order.", "Spin–orbit coupling is left out, which can move the gradients at and beside I. In our tests it moved some heavy elements' by next to nothing, and Bi's in Bi₂Se₃ by over half."], "caution": "Some of these results are doubtful; see the notes after them.", "values": {"sites": {"Ti": {"Vzz_1e21_V_per_m2": 1.49, "asymmetry": 0.48, "isotope": "49Ti", "quadrupole_coupling_size_MHz": 8.9, "highest_NQR_line_MHz": 1.86}, "Se1": {"Vzz_1e21_V_per_m2": 40.4, "asymmetry": 0.06}, "Se2": {"Vzz_1e21_V_per_m2": 40.7, "asymmetry": 0.06}, "I1": {"Vzz_1e21_V_per_m2": -29.6, "asymmetry": 0.79, "Vzz_axis": "at 89° to its shortest bond (to Ti)", "isotope": "127I", "quadrupole_coupling_size_MHz": 493, "highest_NQR_line_MHz": 135}, "I2": {"Vzz_1e21_V_per_m2": -28.5, "asymmetry": 0.86, "Vzz_axis": "at 90° to its shortest bond (to Ti)", "isotope": "127I", "quadrupole_coupling_size_MHz": 474, "highest_NQR_line_MHz": 128}}}, "structure": {"cell": {"a": 7.085, "b": 7.104, "c": 7.626, "alpha": 87.7, "beta": 66.03, "gamma": 60.76}, "sites": [["Ti", "2i", 0.1361, 0.1305, 0.4977], ["Se", "2i", 0.1609, 0.9333, 0.1953], ["Se", "2i", 0.2038, 0.7605, 0.6072], ["I", "2i", 0.2575, 0.4107, 0.2589], ["I", "2i", 0.3303, 0.1815, 0.74]], "relaxed_in": "r²SCAN+rVV10", "starting_structure": "a calculated one from the Alexandria database"}, "ground_state": {"method": "r²SCAN+rVV10", "program": "dft", "energy_above_hull_meV_per_atom": 22, "magnetic_order": "none"}, "notes_on_the_results": {"notes": ["By Löwdin's projections, I1's p orbital along the axis of Vzz holds 1.89 electrons, and the two across it 1.70 each on average; I2's p orbital along the axis of Vzz holds 1.88 electrons, and the two across it 1.69 each on average. These counts move charge from anions to cations, so they compare only between sites with like neighbours, and to about 0.03 electron. In our tests an imbalance of under 0.2 electron followed the gradient poorly.", "Where the asymmetry is near 1, Vzz's sign and axis say little.", "The remaining notes are on the crystal's structure and ground state.", "At its size, the gap in r²SCAN+rVV10 is typically 20 to 40% too narrow, by our tests, and can be under half the real one."]}, "run_times": {"this_property": ["r²SCAN+rVV10 single point with electric field gradients (10 atoms, 144 k-points): 18 s on 16 vCPUs (Intel Xeon).", "r²SCAN+rVV10 single point (10 atoms, 144 k-points): 36 s on 16 vCPUs (Intel Xeon).", "Together these used 14 vCPU-minutes."]}}